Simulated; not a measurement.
{"formula": "MgHgS2", "space_group": "Cm", "property": "lattice thermal conductivity", "of": {"temperature_K": 300}, "method": {"name": "the phonons' Boltzmann equation with three-phonon, four-phonon and isotope scattering, and wave-like tunnelling between branches, on forces from r²SCAN", "program": "The DFT code, phono3py 4.13 and FourPhonon 1.3, with our own scripts for the force constants", "known_error": "In our test of r²SCAN near 300 K on 7 crystals with such strongly damped phonons, it was typically a factor of 1.4 from the measured value, and mostly too low."}, "notes": ["Mg and Hg are ordered here on sites with like surroundings, over which a real sample may mix them at random. The conductivity is the ordered model's. Scattering by disorder is left out, so the disordered alloy's may be several times lower, above all where it mixes unlike masses.", "The conductivity is a mean over directions, for the perfect lattice as it is at 0 K, whether or not that survives to this temperature.", "The force constants were fitted to the forces in 178 randomly displaced supercells, with Born charges found by perturbation theory with r²SCAN.", "The strongest bonds set the cubic forces' share, which says little of a loosely held atom.", "The carriers' medians are weighted by the heat that each mode carries, and that of the free path needn't be the product of the other two. These medians follow whichever modes still carry the heat, so more scattering can raise them.", "The carriers' speed along a direction is only its part that way, and the figures that name no direction are of the mean.", "Branches are counted from the lowest at each wavevector.", "The phonons' mesh has 1,350 wavevectors, and a listed mode's share of the heat is that of all its equivalent wavevectors together. The modes nearest Γ also stand for the longer waves that the mesh misses, so their shares, and those of the lowest frequencies, depend on the mesh. The four-phonon rates are sampled at random, so the lifetime and share of a mode that is scattered mostly that way can be far off.", "Tunnelling between branches is in the conductivity, and is left out of the shares of the heat and of the medians.", "An element's sites are numbered in the order in which the structure lists them.", "Wavevectors q are in the reciprocal axes of the conventional cell.", "The values leave out spin–orbit coupling.", "The remaining notes are on the crystal's structure and ground state.", "The gap in r²SCAN is typically 20 to 30% too narrow, by our tests."], "caution": "Some of these results are doubtful; see the notes after them.", "values": {"conductivity_W_per_m_K": 1.5, "conductivity_by_axis_W_per_m_K": {"a": 1.0, "b": 2.4, "c": 1.0}, "isotopically_pure_conductivity_W_per_m_K": 1.5, "conductivity_in_100_nm_grains_W_per_m_K": 1.2, "conductivity_by_axis_within_one_100_nm_grain_W_per_m_K": {"a": 0.76, "b": 2.0, "c": 0.7}, "frequency_below_which_heat_is_carried_in_100_nm_grains_cm-1": {"50%": 94, "90%": 181}, "percent_of_heat_by_the_lowest_three_branches_in_100_nm_grains": 26, "lattice_thermal_diffusivity_mm2_per_s": 0.94, "isochoric_heat_capacity_MJ_per_m3_K": 1.55, "heat_carriers": {"median_free_path_nm": 8.1, "median_speed_km_per_s": 2.0, "median_lifetime_ps": 3.8, "percent_of_heat_capacity_that_carries_half_the_heat": 2.1}, "heat_carriers_along_the_best_direction": {"median_speed_km_per_s": 2.1, "median_lifetime_ps": 2.9, "percent_of_heat_capacity_that_carries_half_the_heat": 2.1}, "heat_carriers_along_the_worst_direction": {"median_speed_km_per_s": 1.3, "median_lifetime_ps": 22, "percent_of_heat_capacity_that_carries_half_the_heat": 0.18}, "frequency_below_which_heat_is_carried_cm-1": {"50%": 62, "90%": 156}, "percent_of_heat_by_frequency_cm-1": {"0 to 50": 48, "50 to 100": 15, "100 to 150": 25, "150 to 200": 4, "200 to 250": 2, "250 to 300": 2, "over 300": 4}, "percent_of_heat_by_branch": {"1": 14, "2": 19, "3": 7, "4": 6, "5": 4, "6": 2, "7 to 24": 49}, "modes_that_carry_the_most_heat": [{"branch": 2, "at": "q = (0, 1/15, 0)", "equivalent_wavevectors": 2, "frequency_cm-1": 13, "speed_km_per_s": 2.3, "lifetime_ps": 130, "percent_of_heat": 3.2}, {"branch": 2, "at": "q = (0, 1/15, 1/9)", "equivalent_wavevectors": 4, "frequency_cm-1": 14, "speed_km_per_s": 2.6, "lifetime_ps": 39, "percent_of_heat": 2.1}, {"branch": 3, "at": "q = (0, 0, 1/9)", "equivalent_wavevectors": 2, "frequency_cm-1": 20, "speed_km_per_s": 3.7, "lifetime_ps": 33, "percent_of_heat": 2.0}, {"branch": 2, "at": "q = (1/5, 0, −1/9)", "equivalent_wavevectors": 2, "frequency_cm-1": 13, "speed_km_per_s": 2.7, "lifetime_ps": 65, "percent_of_heat": 2.0}, {"branch": 2, "at": "q = (1/5, 0, 0)", "equivalent_wavevectors": 2, "frequency_cm-1": 8, "speed_km_per_s": 1.7, "lifetime_ps": 160, "percent_of_heat": 1.9}, {"branch": 3, "at": "q = (1/5, 0, 0)", "equivalent_wavevectors": 2, "frequency_cm-1": 22, "speed_km_per_s": 3.7, "lifetime_ps": 29, "percent_of_heat": 1.6}, {"branch": 2, "at": "q = (0, 0, 1/9)", "equivalent_wavevectors": 2, "frequency_cm-1": 11, "speed_km_per_s": 1.8, "lifetime_ps": 100, "percent_of_heat": 1.6}, {"branch": 1, "at": "q = (0, 0, 1/9)", "equivalent_wavevectors": 2, "frequency_cm-1": 9, "speed_km_per_s": 1.8, "lifetime_ps": 97, "percent_of_heat": 1.4}], "heat_capacity_weighted_anharmonic_linewidth_percent_of_frequency": 4.0, "cubic_forces_at_classical_thermal_displacements_percent_of_harmonic": 25, "four_phonon_percent_of_heat_carrying_phonons_scattering": 29, "tunnelling_percent_of_conductivity": 10}, "structure": {"cell": {"a": 13.597, "b": 4.113, "c": 7.047, "beta": 100.27}, "sites": [["Mg", "2a", 0, 0, 0], ["Mg", "2a", 0.2533, 0, 0.7495], ["Hg", "2a", 0.5029, 0, 0.5053], ["Hg", "2a", 0.7493, 0, 0.2364], ["S", "2a", 0.0709, 0, 0.7035], ["S", "2a", 0.3114, 0, 0.4403], ["S", "2a", 0.5571, 0, 0.1745], ["S", "2a", 0.8171, 0, 0.9194]], "relaxed_in": "r²SCAN", "starting_structure": "a calculated one from the Alexandria database"}, "ground_state": {"method": "r²SCAN", "program": "dft", "energy_above_hull_meV_per_atom": 36, "magnetic_order": "none"}, "notes_on_the_results": {"notes": ["The conductivity would be 45% higher without four-phonon scattering, and 1% lower in the relaxation-time approximation.", "Our own correction for the longest sound waves, which phono3py's mesh samples poorly, gives 10% of the conductivity.", "The grains' walls are taken to scatter every phonon. The conductivity in grains includes 0.15 W/(m K) of tunnelling, which was calculated again with the walls' scattering added to the modes' widths. The values by axis within one grain include tunnelling.", "Tunnelling isn't calculated again for the mean values without four-phonon scattering and with one isotope of each element, but is held at 0.15 W/(m K).", "By the fitted force constants, the lowest optical mode at Γ is 24 cm⁻¹, moving the atoms mostly along b, with 93% of its kinetic energy on Hg (47% on Hg1 and 47% on Hg2); and the lowest mode of the waves that double the cell, at the zone-boundary point q = (1, 0, 0), is 22 cm⁻¹, moving the atoms mostly along b, with 92% of its kinetic energy on Hg (86% on Hg1). Under 40 cm⁻¹ the fit can be off by tens of cm⁻¹, and can hide a weak instability. A mode can be low because its atoms are heavy, so these shares needn't show which atom is held most loosely.", "At 300 K its phonons are strongly damped. Heat then also shifts their frequencies, which is left out, and can change the value by a third or more.", "A separate calculation of its harmonic spectrum, by frozen waves, found no imaginary mode at its own wavevectors."]}, "run_times": {"this_property": ["Drawing of randomly displaced supercells: 1 s on 4 vCPUs (AMD EPYC).", "r²SCAN single point, 96 runs: from 8 s (32 atoms, 12 k-points) to 28 s (40 atoms, 3×3×3 k-mesh) on 16 vCPUs (AMD EPYC), summing to 18 min.", "r²SCAN single point, 86 runs: from 11 s (24 atoms, 2×2×2 k-mesh) to 28 s (40 atoms, 6 k-points) on 4 vCPUs (AMD EPYC), summing to 26 min.", "r²SCAN DFPT permittivity and Born charges with their ground state (8 atoms, 128 k-points, further k-points of its own for the field's response): 52 s on 16 vCPUs (AMD EPYC).", "phono3py and FourPhonon, phonon Boltzmann transport with three-phonon scattering and randomly sampled four-phonon processes, after a fit of force constants to given forces (8 atoms, 1,350 three-phonon q-points): 7.0 min on 16 vCPUs (AMD EPYC).", "Together these used 8.6 vCPU-hours."]}}